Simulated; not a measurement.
{"formula": "TaPd12Ga3", "space_group": "P4/mmm", "property": "orbital make-up of the electronic states", "method": {"name": "r²SCAN, with Löwdin's projections of the states", "program": "our DFT code", "known_error": "In our tests on 61 crystals, our DFT code and VASP agreed within 0.05 eV on a centre and 1 point on a share nine times in ten, but another choice of orbitals often changes a share by 10 to 60% of itself, and typically moves a centre by 0.1 eV, or by 0.3 for an early metal's d and 0.7 for a metal's p."}, "notes": ["Our DFT code projects the states on free atoms' orbitals, made orthogonal by Löwdin's method, and our own script averages over energy, so counts and shares are approximate.", "A shell's centre is the mean energy of the middle 80% of its filled states, over all its element's atoms, and its marks are the means around their 10% and 90% points. Its count includes its share of the bonds, so a formally empty shell has one too.", "Energies are from the Fermi level, and states are counted down to −12 eV, or −17 for Ta 5d, Ga 4s and Ga 4p. A shell may have gaps between its marks, so its centre is a mean and needn't be a level. Weight in a distant band can pull a mark far out, and the centre too.", "Densities of states are of both spins, and are converged to about 5%, except beside narrow peaks and in dips. Those at the Fermi level are averaged over about 0.1 eV, so beside a steep edge they take in its tail.", "The rest of the states lies in shells that aren't named, such as most elements' outer s, or in no orbital, as between the atoms. Most metals' empty p shells aren't projected on, so their neighbours' counts and shares take in part of that weight.", "These states are calculated without spin–orbit coupling, which would split Ta 5d."], "structure": {"cell": {"a": 3.907, "c": 15.538}, "sites": [["Ta", "1a", 0, 0, 0], ["Pd", "1c", 0.5, 0.5, 0], ["Pd", "1d", 0.5, 0.5, 0.5], ["Pd", "2h", 0.5, 0.5, 0.2492], ["Pd", "4i", 0, 0.5, 0.1235], ["Pd", "4i", 0, 0.5, 0.3755], ["Ga", "1b", 0, 0, 0.5], ["Ga", "2g", 0, 0, 0.2584]], "relaxed_in": "r²SCAN", "starting_structure": "a calculated one from the Alexandria database"}, "values": {"filled_shells": {"Ta 5d": {"electrons_per_atom": 3.6, "centre_eV": -3.49, "lower_mark_eV": -5.5, "upper_mark_eV": -0.8}, "Pd 4d": {"electrons_per_atom": 9.3, "centre_eV": -2.88, "lower_mark_eV": -4.9, "upper_mark_eV": -0.9}, "Ga 4s": {"electrons_per_atom": 1.2, "centre_eV": -6.33, "lower_mark_eV": -8.3, "upper_mark_eV": -0.7}, "Ga 4p": {"electrons_per_atom": 1.9, "centre_eV": -3.78, "lower_mark_eV": -5.8, "upper_mark_eV": -1.2}}, "states_at_the_fermi_level_per_eV_per_atom": 0.53, "mean_states_per_eV_per_atom_in_ranges_from_the_fermi_level": {"−1.5 to 0 eV": 1.09, "−0.3 to 0 eV": 0.74, "0 to 0.3 eV": 0.32, "0 to 1.5 eV": 0.33}, "shares_at_the_fermi_level_percent": {"Pd 4d": 74, "Ga 4p": 6, "Ga 4s": 5, "Ta 5d": 4, "the rest": 11}, "states_at_the_fermi_level_per_eV_per_atom_of_its_element": {"Ta 5d": 0.36, "Pd 4d": 0.53, "Ga 4s": 0.14, "Ga 4p": 0.17}}, "ground_state": {"method": "r²SCAN", "program": "our DFT code", "energy_above_hull_meV_per_atom": 29, "magnetic_order": "none"}, "notes_on_the_results": {"notes": ["Within 1.5 eV of the Fermi level the density of states, per eV and atom and averaged over about 0.1 eV, is highest (1.79) at the lower end of that range. Within 1.5 eV of the Fermi level it is lowest (0.12) at +0.45 eV."]}, "run_times": {"this_property": ["Our DFT code, r²SCAN single point with density of states (16 atoms, 243 k-points, 1,445-point k-mesh for the density of states): 23 s on 16 vCPUs (AMD EPYC)."]}}